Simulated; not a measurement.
{"formula": "Na4OsH6", "space_group": "R-3c", "property": "lattice thermal conductivity", "of": {"temperature_K": 600}, "method": {"name": "the phonons' Boltzmann equation with three-phonon, four-phonon and isotope scattering, and wave-like tunnelling between branches, on forces from r²SCAN", "program": "The DFT code, phono3py 4.13 and FourPhonon 1.3, with our own scripts for the force constants", "known_error": "In our tests near 300 K, some in PBEsol, crystals that were too anharmonic for this method or had imaginary modes came out at 0.3 to 4 times the measured value."}, "notes": ["The crystal is taken as perfectly ordered, and any mixing of its elements on one kind of site, as in a solid solution, would usually lower the conductivity, and greatly if their masses differ widely.", "An element's sites are numbered in the order in which the structure lists them.", "Wavevectors q are in the reciprocal axes of the conventional cell.", "The values leave out spin–orbit coupling.", "The remaining notes are on the crystal's structure and ground state.", "The gap in r²SCAN is typically 20 to 30% too narrow, by our tests.", "With spin–orbit coupling a gap in r²SCAN is usually too narrow, so it needn't be nearer the real one than the gap without."], "caution": "Some of these results are doubtful; see the notes after them.", "values": {"conductivity_W_per_m_K": null}, "structure": {"cell": {"a": 9.082, "c": 11.374}, "sites": [["Na", "6a", 0, 0, 0.25], ["Na", "18e", 0.3815, 0, 0.25], ["Os", "6b", 0, 0, 0], ["H", "36f", 0.0306, 0.1702, 0.4124]], "relaxed_in": "r²SCAN", "starting_structure": "a guess, made by putting other elements into another crystal's structure, and relaxing or resizing it with learned potentials"}, "ground_state": {"method": "r²SCAN", "program": "dft", "energy_above_hull_meV_per_atom": 0, "magnetic_order": "none"}, "notes_on_the_results": {"notes": ["The conductivity isn't settled, since in displacements as large as thermal motion's at 600 K the cubic forces are 33.5% of the harmonic ones, and we trust force constants of the lattice at rest only up to 30%. The fitted force constants give no imaginary phonon.", "The calculation gives its phonons a mean width of 25.0% of their frequencies, counting none as over 100%, which is too wide for the method, whose limit is 8%. That width may be the method's error, since the crystal has stiff bonds, with phonons up to 1807 cm⁻¹, and where such bonds swing, as in a molecular ion, this method can overstate four-phonon scattering. Without four-phonon scattering, whose calculated rates are unsure once they are so high, the mean width would be 5.3%. The solution itself came to 1.70 W/(m K), as a mean over directions. That and the figures below may be far off, and count as no values. In our tests, crystals that were too anharmonic mostly came out at 0.4 to 0.9 times their measured conductivities, but CuI at 4 times. The force constants were fitted to the forces in 64 randomly displaced supercells, with Born charges found by perturbation theory with r²SCAN.", "By direction, the solution came to 1.57 W/(m K) in the plane of a and b, and 1.96 along c.", "The heat capacity is 2.67 MJ/(m³ K). In displacements as large as classical thermal motion's, the cubic forces are 34% of the harmonic ones. The strongest bonds set that figure, which says little of a loosely held atom. Over all the modes, most of which carry little heat, the phonons' widths are on average 25.0% of their frequencies, and would be 5.3% without four-phonon scattering. Four-phonon collisions make 17% of the scattering of those that carry the heat.", "Half of the heat is carried by phonons below 45 cm⁻¹, and nine tenths below 107, in a spectrum that reaches 1807 and whose widest gap runs from 827 to 1430. Half is carried by free paths of over 9.2 nm, in modes that hold 0.98% of the heat capacity. Half is carried by phonons that are faster than 2.4 km/s, and half by those that live longer than 3.9 ps. These medians follow whichever modes still carry the heat, so more scattering can raise them.", "By frequency, 43% of the heat is carried below 40 cm⁻¹, and from there, in steps of 20 cm⁻¹, the shares are 26, 14, 6, 3, 2, 1 and 2%, with 4% above 180. By branch, counted from the lowest at each wavevector, the first 6 carry 24, 31, 25, 3, 1 and 3%, and the other 60 together 14%.", "These are the 8 modes with the largest shares of the heat on this mesh of 375 wavevectors, each with its number of equivalent wavevectors, its frequency, speed and lifetime, and their joint share: branch 3 at q = (1/5, 0, 0), ×6, 33 cm⁻¹, 3.7 km/s, 9.6 ps, 5.3%; branch 2 at q = (0, 1/5, 1/5), ×6, 29 cm⁻¹, 3.5 km/s, 13 ps, 4.7%; branch 2 at q = (1/5, 0, 0), ×6, 21 cm⁻¹, 2.6 km/s, 14 ps, 3.8%; branch 2 at q = (1/5, 0, 1/5), ×6, 30 cm⁻¹, 3.7 km/s, 8.0 ps, 3.4%; branch 3 at q = (1/5, 0, 1/5), ×6, 33 cm⁻¹, 3.5 km/s, 8.8 ps, 3.3%; branch 1 at q = (0, 1/5, 1/5), ×6, 21 cm⁻¹, 2.3 km/s, 17 ps, 2.9%; branch 3 at q = (0, 0, 1/5), ×2, 27 cm⁻¹, 4.4 km/s, 13 ps, 2.2%; branch 3 at q = (0, 1/5, 1/5), ×6, 37 cm⁻¹, 3.5 km/s, 5.0 ps, 2.0%. The modes nearest Γ also stand for the longer waves that the mesh misses, so their shares, and those of the lowest frequencies, depend on the mesh. The four-phonon rates are sampled at random, so the lifetime and share of a mode that is scattered mostly that way can be far off.", "It would be 22% higher without four-phonon scattering, the same with one isotope of each element, and the same by relaxation times, which treat every collision as resisting the flow. Tunnelling between modes gives 27% of it, or 0.46 W/(m K), which is left out of the shares of the heat above. Our own correction for the longest sound waves, which phono3py's mesh samples poorly, gives 10% of the conductivity. In grains of 100 nm, whose walls scatter every phonon, it is 1.52 W/(m K), or 89% as much. That includes 0.46 W/(m K) of tunnelling, which was calculated again with the walls' scattering added to the modes' widths. Of the heat in those grains, tunnelling aside, half is carried below 51 cm⁻¹ and nine tenths below 121, and the lowest three branches carry 77%. With tunnelling, the conductivity within such a grain is 1.40 W/(m K) along a, 1.40 along b and 1.75 along c. Tunnelling isn't calculated again for the mean values without four-phonon scattering and with one isotope of each element, but is held at 0.46 W/(m K).", "By the fitted force constants, the lowest optical mode at Γ is 77 cm⁻¹, with 98% of its kinetic energy on Na (57% on Na1 and 41% on Na2); and the lowest mode of the waves that double the cell, at q = (0, 1/2, 1), is 40 cm⁻¹, with 74% of its kinetic energy on Os and 24% on Na (18% on Na2). Under 40 cm⁻¹ the fit can be off by tens of cm⁻¹, and can hide a weak instability. A mode can be low because its atoms are heavy, so these shares needn't show which atom is held most loosely.", "At 600 K its phonons are strongly damped. Heat then also shifts their frequencies, which is left out, and can change the value by a third or more. The widths and the four-phonon share may be too high, and the conductivity too low, since the crystal has stiff bonds, with phonons up to 1807 cm⁻¹, and where such bonds swing, as in a molecular ion, this method can overstate four-phonon scattering. Hydrogen's zero-point motion is large, and its effect on the force constants is left out. In our test, r²SCAN gave LiH 1.5 times its measured conductivity, and NaH 3 times a pressed pellet's.", "A separate calculation of its harmonic spectrum, by frozen waves, found no imaginary mode at its own wavevectors."]}, "run_times": {"this_property": ["Drawing of randomly displaced supercells: 2 s on 4 vCPUs (Intel Xeon).", "r²SCAN single point, 68 runs: from 5 s (110 atoms, 4 k-points) to 47 s (110 atoms, 12 k-points) on 16 vCPUs, summing to 18 min.", "r²SCAN DFPT permittivity and Born charges with their ground state (22 atoms, 54 k-points, further k-points of its own for the field's response): 18 s on 16 vCPUs (Intel Xeon).", "phono3py and FourPhonon, phonon Boltzmann transport with three-phonon scattering and randomly sampled four-phonon processes, after a fit of force constants to given forces (22 atoms, 375 three-phonon q-points): 4.1 min on 16 vCPUs (AMD EPYC).", "Together these used 6.0 vCPU-hours."]}}